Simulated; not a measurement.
{"formula": "K3La2AcS6", "space_group": "C2/m", "property": "effective masses", "method": {"name": "r²SCAN+rVV10 without spin–orbit coupling or phonons, as the bare bands' conductivity masses, averaged over each edge's carriers at 300 K", "program": "The DFT code and BoltzTraP2 26.3.1", "known_error": "In our tests against HSE06 with spin–orbit coupling, r²SCAN's mean masses were 8% off for the electrons of 12 semiconductors and 13% off for the holes of nine, which were mostly too light."}, "notes": ["A carrier's mass is the harmonic mean over directions.", "The distance to the next band is the least at one k-point, among the states within 0.1 eV of the edge.", "Spin–orbit coupling on its heavy atoms can change the masses markedly.", "Spin–orbit coupling splits a degenerate valence top, and can make the holes' density-of-states mass lighter.", "Coordinates of k are in the reciprocal axes of the conventional cell.", "The remaining notes are on the crystal's structure and ground state.", "The gap in r²SCAN+rVV10 is typically 20 to 30% too narrow, by our tests."], "values": {"electron_mass_mₑ": 0.67, "electron_masses_by_direction_mₑ": {"at 19° from c": 0.69, "across that direction": 0.66}, "electron_density_of_states_mass_mₑ": 1.5, "effective_density_of_conduction_states_at_300_K_per_cm3": 4.5e+19, "conduction_bottom_at": "zone-boundary point k = (0, 1, 0)", "distance_to_the_next_conduction_band_eV": 0.25, "hole_mass_mₑ": 2.6, "hole_masses_by_direction_mₑ": {"along b": 2.0, "along a": 2.2, "normal to the ab plane": 4.6}, "hole_density_of_states_mass_mₑ": 3.9, "effective_density_of_valence_states_at_300_K_per_cm3": 1.9e+20, "valence_top_at": "Γ", "distance_to_the_next_valence_band_eV": 0.0}, "structure": {"cell": {"a": 7.482, "b": 12.961, "c": 7.681, "beta": 108.96}, "sites": [["K", "2a", 0, 0, 0], ["K", "4g", 0, 0.3335, 0], ["La", "4h", 0, 0.1667, 0.5], ["Ac", "2d", 0, 0.5, 0.5], ["S", "4i", 0.2309, 0, 0.7144], ["S", "8j", 0.2416, 0.3297, 0.7137]], "relaxed_in": "r²SCAN+rVV10", "starting_structure": "a calculated one from the Alexandria database"}, "ground_state": {"method": "r²SCAN+rVV10", "program": "dft", "energy_above_hull_meV_per_atom": 2, "magnetic_order": "none"}, "notes_on_the_results": {"notes": ["Two bands meet at the valence top, to within 5 meV."]}, "run_times": {"this_property": ["r²SCAN+rVV10 single point with band energies, 6 runs (12 atoms, 3×3×3 k-mesh): from 14 s (bands at 55 k-points) to 31 s (bands at 320 k-points) on 16 vCPUs, summing to 2.5 min.", "BoltzTraP2, band interpolation and Boltzmann transport (12 atoms, 9 bands, 646 irreducible k-points): 39 s on 4 vCPUs (AMD EPYC).", "Together these used 42 vCPU-minutes."]}}